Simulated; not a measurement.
{"material": "amorphous Al₄₃Si₂₁Hf₁₈Ta₁₈ oxide", "nominal_atomic_percent": {"Al": 14.96, "Hf": 6.26, "O": 65.22, "Si": 7.3, "Ta": 6.26}, "how_its_cells_were_made": "The learned potential PET-MAD-S 1.6 cooled 6 melts of about 101 atoms (starting temperature 3000 to 3400 K) at 66 to 75 K/ps, with its pressure corrected to DFT's, to 45% of their starting temperature, and then to 300 K in a few ps. VASP, in r²SCAN+rVV10 without spin, then relaxed each glass's atoms and volume at 0 K. Springs kept the hot anions from pairing. So fast a quench leaves more disorder than a real glass has, and the composition may really crystallise or unmix.", "cell": "Number 6 of 6. One cell's values scatter about the glass's.", "atoms_in_the_cell": {"Al": 14, "Hf": 7, "O": 64, "Si": 7, "Ta": 6}, "structure": {"method": "A learned potential's quench, last relaxed in r²SCAN+rVV10 by our DFT code.", "cubic_cell_side_angstrom": 10.692, "positions_angstrom": {"Al": [[6.41, 5.54, 4.66], [2.76, 0.19, 7.29], [9.1, 0.65, 0.67], [5.74, 6.9, 7.5], [9.21, 6.9, 3.79], [5.29, 2.52, 9.8], [4.99, 4.54, 1.81], [7.64, 0.31, 8.86], [8.96, 10.03, 3.93], [8.31, 8.76, 1.3], [7.29, 1.44, 5.6], [1.2, 2.74, 7.21], [4.59, 10.62, 9.73], [0.21, 6.7, 1.72]], "Hf": [[0.3, 4.83, 9.86], [5.8, 7.51, 0.3], [1.64, 5.79, 4.84], [8.37, 7.98, 8.95], [7.11, 8.88, 5.9], [3.16, 8.88, 1.38], [7.48, 4.0, 0.67]], "O": [[0.23, 2.47, 5.84], [2.17, 5.25, 9.29], [0.18, 6.35, 3.52], [2.01, 4.29, 3.64], [4.03, 1.79, 3.72], [10.53, 3.57, 8.18], [8.88, 1.4, 9.6], [7.46, 10.51, 4.83], [3.22, 6.45, 6.04], [7.89, 7.47, 0.1], [5.61, 3.13, 0.81], [5.59, 1.24, 5.86], [2.17, 4.18, 6.72], [9.12, 4.1, 10.2], [6.94, 3.39, 9.35], [8.28, 2.07, 1.52], [2.98, 10.67, 2.11], [2.19, 9.83, 10.36], [4.84, 9.42, 0.28], [5.23, 8.28, 6.49], [6.7, 8.62, 2.08], [8.99, 10.18, 2.18], [9.38, 6.22, 8.47], [1.2, 3.05, 10.25], [8.82, 8.4, 4.66], [3.01, 1.59, 6.26], [2.42, 7.59, 4.03], [5.77, 5.51, 6.37], [2.0, 7.68, 8.62], [4.52, 3.57, 5.53], [7.69, 7.18, 6.97], [3.35, 4.73, 1.41], [7.66, 9.6, 7.74], [7.8, 2.49, 4.3], [4.45, 3.39, 8.42], [10.02, 0.28, 4.83], [0.19, 0.63, 0.44], [10.21, 2.49, 3.29], [4.53, 7.51, 2.17], [2.39, 9.54, 6.17], [10.18, 9.03, 9.0], [6.32, 7.33, 4.33], [8.25, 5.74, 4.79], [6.12, 5.58, 0.8], [0.04, 5.9, 6.06], [1.29, 8.12, 1.32], [3.67, 7.21, 10.56], [0.77, 4.92, 1.32], [5.62, 4.78, 3.37], [1.58, 1.24, 8.33], [8.16, 9.94, 10.5], [3.73, 1.43, 10.27], [8.22, 4.05, 6.92], [4.32, 6.16, 8.29], [3.96, 10.17, 8.23], [0.02, 6.78, 10.54], [9.28, 7.46, 2.12], [4.69, 9.22, 4.08], [7.93, 1.52, 7.32], [8.4, 4.35, 2.43], [1.57, 1.06, 3.98], [6.07, 0.89, 9.45], [2.17, 2.42, 1.8], [6.27, 7.59, 9.02]], "Si": [[2.72, 1.32, 2.93], [2.03, 4.09, 2.03], [8.66, 2.84, 2.98], [4.28, 1.98, 5.33], [0.15, 1.6, 4.51], [3.06, 6.56, 9.23], [5.59, 8.2, 3.18]], "Ta": [[0.92, 8.44, 9.95], [3.49, 8.3, 5.4], [8.63, 2.97, 8.51], [4.0, 4.53, 7.05], [9.01, 5.69, 6.66], [1.74, 1.35, 10.35]]}}, "density": {"method": "The volume that VASP's r²SCAN+rVV10 gave after the learned potential's quench.", "known_error": "It was 4% from the measured density (root mean square) in 45 oxide glasses and dense films.", "g_per_cm3": 5.34}, "thermal_conductivity": {"method": "Calculated by the harmonic theory of Allen and Feldman, in r²SCAN+rVV10 without spin, by our plane-wave PAW DFT code. That relaxed the cell's atoms again at its volume, to 0.003 eV/Å, and found its force constants by perturbation theory, at 500 eV and Γ. They were interpolated to 4×4×4 wavevectors, with the long-ranged forces of the Born charges. A mode's diffusivity sums its couplings to the others by the heat flux, and we gave that sum's delta function a Gaussian's standard deviation of 1.4 meV, which is four spacings of the lower half of the modes. The modes have Bose–Einstein statistics, and the structure is frozen at every temperature. Anharmonicity, the long free paths of sound waves, any electrons' heat and a film's interfaces are left out.", "known_error": "It usually reads low, and it failed its check on films. For about 55 bulk oxide glasses at room temperature, it gave a median 0.8 of the measured value, and 0.65 to 1.1 for eight in ten. About a quarter of those were measured as diffusivities, which we multiplied by our own heat capacities. For 19 oxide and nitride films the median was 0.8 too, but that range was 0.5 to 1.6, and it predicted the changes between one laboratory's films no better than assuming none. In–Zn and In–Ga–Zn oxides read 0.45 to 0.75, and no oxide of Hf or Zr could be checked. Other temperatures are nearly unchecked, and the cold values can be much lower still, as Si₃N₄'s was at 100 K.", "at_300_k_w_per_m_k": 0.779, "along_x_y_and_z_at_300_k_w_per_m_k": [0.808, 0.713, 0.815], "by_temperature_w_per_m_k": {"100 K": 0.358, "150 K": 0.509, "200 K": 0.625, "250 K": 0.713, "300 K": 0.779, "400 K": 0.866, "500 K": 0.918, "600 K": 0.95}}, "dielectric_response": {"method": "Perturbation theory in r²SCAN+rVV10 by our DFT code, on a shifted 2×2×2 mesh, with the ions' part from the harmonic modes at Γ. One soft mode can dominate that part in a cell.", "known_error": "These weren't themselves checked against measurements. In 356 oxide cells both constants were a median 2% above those of a method in VASP, whose static constant erred by about 25% against measured oxides. That one was 1.6 to 1.8 times too high for five of nine films with much La or Zr, and only 0.4 to 0.6 of the four highest measured constants, those of Nb₂O₅, SrTa₂O₆, LaLuO₃ and a bismuth borate.", "electronic_dielectric_constant": 3.24, "static_dielectric_constant": 10.3, "mean_born_charges_e": {"Al": 2.97, "Hf": 4.75, "O": -2.01, "Si": 3.37, "Ta": 5.07}}, "run_times": ["r²SCAN+rVV10 relaxation, perturbation theory with a field and Allen–Feldman sums in our DFT code (98 atoms): 540 s on 16 vCPUs (AMD EPYC)."]}